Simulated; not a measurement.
{"formula": "Mn2PtI8", "space_group": "C2/m", "property": "orbital make-up of the electronic states", "method": {"name": "r²SCAN+U+rVV10 (U = 1.7 eV on Mn), with Löwdin's projections of the states", "program": "our DFT code", "known_error": "In our tests on eleven compounds of Cr to Ni, VASP's U, which acts on other orbitals than our DFT code's, gave the d states 1 to 9 points more of the valence edge, in one made the lowest empty state another band's, and moved the d states' centre up by up to 0.4 eV and the anion's p down by up to 0.6 in the five where those were compared, while another choice of orbitals often changes a share by 10 to 60% of itself."}, "notes": ["Our DFT code projects the states on free atoms' orbitals, made orthogonal by Löwdin's method, and our own script averages over energy, so counts and shares are approximate.", "A shell's centre is the mean energy of the middle 80% of its filled states, over all its element's atoms, and its marks are the means around their 10% and 90% points. Its count includes its share of the bonds, so a formally empty shell has one too.", "Energies are from the valence-band top, and states are counted down to −12 eV, or −17 for I 5p. A shell may have gaps between its marks, so its centre is a mean and needn't be a level. Weight in a distant band can pull a mark far out, and the centre too.", "The U lowers the filled states of the shell that it acts on and raises the empty ones, so these figures depend on its size.", "The shares of the highest filled and the lowest empty state are means over any states that are degenerate with them. Those within 0.3 eV can differ, since a flatter band nearby can outweigh that state.", "The rest of the states lies in shells that aren't named, such as most elements' outer s, or in no orbital, as between the atoms. Most metals' empty p shells aren't projected on, so their neighbours' counts and shares take in part of that weight.", "These states are calculated without spin–orbit coupling, which would split I 5p and Pt 5d.", "The remaining notes are on the crystal's structure and ground state.", "In our tests on five chlorides and bromides, the gap in r²SCAN with a U was up to 1.5 eV too narrow.", "With spin–orbit coupling a gap in r²SCAN+U+rVV10 is usually too narrow, so it needn't be nearer the real one than the gap without.", "r²SCAN+U+rVV10 can choose the wrong magnetic order, or give one to a crystal that really has none."], "caution": "The crystal's structure or ground state is in some doubt; see the notes after the results.", "structure": {"cell": {"a": 14.56, "b": 8.005, "c": 7.1, "beta": 92.24}, "sites": [["Mn", "4i", 0.1554, 0, 0.4563], ["Pt", "2a", 0, 0, 0], ["I", "4i", 0.1656, 0, 0.8419], ["I", "4i", 0.3328, 0, 0.3851], ["I", "8j", 0.0642, 0.2395, 0.2399]], "relaxed_in": "r²SCAN+U+rVV10 (U = 1.7 eV on Mn)", "starting_structure": "a calculated one from the Alexandria database"}, "values": {"filled_shells": {"Mn 3d": {"electrons_per_atom": 5.2, "centre_eV": -3.86, "lower_mark_eV": -4.4, "upper_mark_eV": -1.8}, "Pt 5d": {"electrons_per_atom": 8.6, "centre_eV": -3.54, "lower_mark_eV": -4.7, "upper_mark_eV": -1.3}, "I 5p": {"electrons_per_atom": 5.3, "centre_eV": -1.89, "lower_mark_eV": -4.4, "upper_mark_eV": -0.4}}, "shares_within_0.3_eV_of_the_valence_band_top_percent": {"I 5p": 93, "Mn 3d": 4, "Pt 5d": 1, "the rest": 2}, "shares_within_0.3_eV_of_the_conduction_band_bottom_percent": {"I 5p": 66, "Pt 5d": 27, "Mn 3d": 2, "the rest": 4}, "shares_of_the_highest_filled_state_percent": {"I 5p": 96, "Mn 3d": 3, "the rest": 1}, "shares_of_the_lowest_empty_state_percent": {"I 5p": 64, "Pt 5d": 28, "Mn 3d": 4, "the rest": 5}}, "ground_state": {"method": "r²SCAN+U+rVV10", "program": "our DFT code", "energy_above_hull_meV_per_atom": 66, "magnetic_order": "antiferromagnetic"}, "notes_on_the_results": {"notes": ["The remaining notes are on the crystal's structure and ground state.", "The ground state's band edges weren't searched for again with spin–orbit coupling, so its gap with that may be too wide."]}, "run_times": {"this_property": ["Our DFT code, r²SCAN+U+rVV10 single point with density of states (22 atoms, 36 k-points, 224-point k-mesh for the density of states, spin-polarised): 4.9 min on 16 vCPUs (Intel Xeon)."]}}